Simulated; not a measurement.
{"material": "amorphous SiO₂/largely crystalline HfO₂ with an oxide layer of 50% Nb and 50% Tm", "family": "dipole layers between amorphous silica and largely crystalline hafnia", "design": {"dopant": "Tm", "codopant": "Nb", "share": 50}, "added_cations_1e14_per_cm2": {"Nb": 3.63, "Tm": 3.63}, "method": "Learned potentials made this structure. NEP89 quenched the two films, and PET-MAD relaxed them, and then, with every mass set to 25 u, melted the middle of the stack at 5000 K, held it at 3200 K for 4.5 ps, cooled it to 1400 K in 9 ps and then to 100 K, and relaxed it. r²SCAN in our DFT code at 500 eV (PAW, Γ point, dipole correction) then relaxed it for up to 12 steps, towards 0.12 eV/Å. Atoms tagged 0 stayed where the potentials put them, and those tagged 2 moved as one body. The undoped stacks' and crystalline oxides' values were calculated beforehand in our DFT code, with the same PAW files. A threshold shift is the vacuum step of a blank, which is the same stack with a layer of HfO₂, less this stack's. The learned potential is poor for open 4f shells, so it melted Lu in place of Tm, and only the DFT relaxation tells the two apart. There Tm is trivalent, with its 4f electrons held in the core, so their levels are left out of the gap.", "check_against_measurements": "This method missed its check: for six elements, differences between mean shifts were 0.32 V off, where 0.25 was allowed and predicting no change gives 0.44. That supports a large change's direction, and not its size. The other quantities are unchecked. No measured shift was compared for Nb. No measured shift was compared for Tm.", "limits": "There is no silicon channel, gate metal or fixed charge, and the layer was put at the interface by hand. The potentials have no explicit long-range electrostatics. PET-MAD's energies favour large dipoles more than r²SCAN's do, so it probably exaggerates differences between layers. The slab's free faces can set its gap. The melt's height is fixed by an assumed volume for each oxide, which the added thickness mostly repeats.", "note": "This is one small glass. Its step scatters from glass to glass by 0.6 to 1.2 V, depending on the layer, so only the mean of many is a prediction. A state's shares are as our DFT code divides it among the atoms, and another division would give other shares.", "caution": "Some of these results are doubtful; see the notes after them.", "zero_of_the_shifts": "The blank only adds HfO₂ to HfO₂, which should shift nothing, yet its vacuum step lies 0.26 ± 0.05 V from that of the stack with no layer, for an unknown cause. So the zero of these shifts is unsure by about that much, and those from the blank were mostly more negative than the measured ones. This layer's mean shift is negative from the blank and positive from the stack with no layer, so the calculation doesn't show which way it moves a threshold.", "threshold_shift_of_all_cells_V": {"mean": -0.153, "standard_error": 0.073, "cells": 128, "mean_from_the_stack_with_no_layer": 0.112}, "r2SCAN": {"vacuum_step_hafnia_less_silica_eV": -1.13, "slab_gap_eV": 3.413, "highest_filled_state_shares": {"O": 0.93, "Si": 0.0, "Hf": 0.02, "Nb": 0.01, "Tm": 0.05}, "lowest_empty_state_shares": {"O": 0.32, "Si": 0.03, "Hf": 0.0, "Nb": 0.65, "Tm": 0.0}, "threshold_shift_V": -0.331, "largest_force_left_eV_per_angstrom": 0.1, "dopants": {"Nb": {"effective_coordination_number": 4.38, "oxygen_bond_angstrom": 1.9, "share_of_its_oxygens_on_Si": 0.26, "share_of_its_oxygens_on_Hf": 0.37}, "Tm": {"effective_coordination_number": 4.71, "oxygen_bond_angstrom": 2.167, "share_of_its_oxygens_on_Si": 0.29, "share_of_its_oxygens_on_Hf": 0.41}}, "Si_O_Si_bridges": 44, "oxygens_on_one_Si": 8, "O_O_bonds": 0}, "structure_from_the_learned_potentials": {"cell_angstrom": [10.5, 10.5, 30.0], "elements": "O Si O O O O O O O O O O O Si Si Si O O Si Si O O O O Si Si O Si Si O Si O Si O O O O Si O Si Si O O O Si O O O O O Si O O O O O O O Si O Si O Si O O Si Si Si Si O O O Hf O O Hf Hf O O O O O O O O O O O O Hf O O O Hf O Hf O O O O O O Hf O Hf O O Hf Hf Hf O O Hf O O O Hf Hf O O O O Hf O Hf Hf O Hf O Hf O Hf O O Hf Hf O O O Hf O O O Hf O O O Nb Tm O Nb Nb O Nb O O O O Tm Tm O O O O O O Tm O", "tags": "011001110001000011001101111100011001001110000010100101100001111000110011111211222221112122211112112122211122112122221122112121221122211222111212111111111111111111111111", "positions_angstrom": [[9.02, 7.674, 6.371], [9.736, 9.738, 13.826], [3.399, 7.606, 11.044], [6.569, 7.898, 8.981], [5.704, 0.952, 8.023], [3.402, 8.248, 13.736], [3.87, 8.335, 16.987], [2.875, 1.833, 9.694], [7.184, 9.766, 6.433], [5.627, 4.313, 5.805], [6.888, 3.154, 7.69], [0.707, 4.782, 12.627], [9.786, 10.264, 6.331], [10.114, 6.482, 6.709], [3.222, 9.884, 6.651], [6.782, 3.162, 6.062], [0.482, 8.687, 14.285], [9.664, 6.613, 12.652], [4.653, 4.762, 7.071], [9.652, 3.538, 6.346], [5.663, 5.947, 10.623], [0.882, 6.801, 10.806], [3.261, 10.345, 8.203], [5.518, 2.53, 10.073], [5.966, 5.57, 12.164], [2.398, 6.569, 10.273], [1.672, 10.294, 10.684], [8.352, 7.513, 12.385], [9.175, 4.836, 8.968], [6.327, 1.685, 5.571], [5.993, 0.391, 6.499], [7.051, 10.073, 10.487], [1.265, 0.527, 12.114], [0.166, 2.249, 6.204], [3.303, 5.57, 6.646], [8.426, 7.929, 10.82], [5.41, 5.811, 8.037], [2.508, 6.942, 7.063], [4.487, 0.211, 10.83], [5.582, 2.6, 12.865], [7.719, 8.834, 9.674], [2.224, 7.022, 8.656], [3.272, 8.268, 6.571], [9.987, 6.098, 8.301], [8.67, 9.215, 6.862], [1.891, 0.118, 6.03], [5.305, 8.991, 19.031], [4.352, 3.371, 7.907], [6.212, 1.123, 12.463], [10.084, 5.055, 5.899], [0.534, 0.724, 6.733], [9.763, 4.699, 10.487], [1.067, 7.062, 6.352], [1.276, 2.172, 11.853], [6.257, 3.985, 12.306], [8.748, 9.251, 8.483], [8.274, 3.358, 5.49], [9.363, 3.619, 7.929], [5.638, 2.512, 8.496], [4.058, 2.572, 12.047], [5.86, 10.262, 11.582], [7.189, 6.466, 12.704], [10.461, 5.724, 11.552], [4.597, 10.316, 5.931], [0.81, 0.624, 8.363], [6.348, 6.304, 9.237], [4.176, 1.77, 10.612], [4.205, 7.75, 12.479], [2.168, 0.381, 9.253], [7.698, 5.417, 9.232], [5.492, 8.815, 12.235], [2.715, 5.02, 10.827], [0.273, 7.776, 19.042], [8.794, 6.282, 18.45], [7.119, 0.952, 20.411], [1.925, 0.867, 24.078], [1.925, 10.394, 20.394], [9.22, 5.99, 15.538], [3.674, 7.266, 24.509], [3.674, 10.073, 24.45], [7.173, 10.075, 24.458], [7.176, 2.016, 24.508], [3.675, 4.823, 24.455], [6.269, 0.102, 15.84], [7.228, 3.739, 20.874], [3.658, 6.23, 20.585], [8.915, 4.87, 22.502], [0.17, 8.978, 20.814], [8.923, 7.591, 22.694], [8.924, 0.869, 24.08], [5.423, 10.118, 22.496], [1.935, 6.484, 18.724], [0.093, 6.272, 20.454], [5.329, 10.402, 20.44], [7.212, 6.25, 20.554], [1.925, 6.118, 24.082], [8.882, 3.728, 18.914], [3.63, 8.964, 20.839], [8.914, 10.119, 22.496], [1.821, 3.803, 18.799], [7.172, 4.826, 24.463], [5.424, 4.87, 22.501], [5.426, 0.868, 24.081], [5.418, 6.498, 18.804], [5.43, 5.102, 20.34], [5.485, 3.522, 19.007], [3.674, 2.014, 24.508], [0.175, 3.454, 22.982], [0.191, 2.425, 19.202], [1.91, 5.14, 20.34], [1.922, 4.865, 22.499], [1.85, 1.292, 18.815], [3.676, 8.704, 22.979], [1.925, 2.339, 22.69], [5.425, 7.591, 22.696], [1.922, 10.114, 22.495], [3.614, 7.66, 19.076], [8.871, 5.131, 20.436], [0.172, 10.073, 24.447], [0.175, 7.266, 24.508], [3.676, 1.042, 20.599], [0.176, 1.023, 20.711], [0.175, 8.703, 22.978], [10.388, 3.625, 16.82], [7.175, 3.459, 22.985], [8.974, 10.3, 20.376], [7.176, 7.267, 24.51], [3.675, 3.455, 22.982], [0.164, 3.722, 20.823], [7.221, 2.451, 19.089], [0.176, 2.014, 24.507], [8.923, 6.12, 24.085], [5.427, 2.341, 22.696], [7.189, 8.955, 20.782], [7.11, 7.754, 19.047], [5.426, 6.119, 24.086], [8.925, 2.343, 22.694], [0.173, 4.824, 24.453], [1.647, 5.977, 15.524], [3.566, 2.507, 19.03], [3.594, 3.738, 20.751], [1.924, 7.588, 22.692], [7.245, 4.347, 16.642], [7.174, 8.708, 22.982], [5.342, 2.799, 14.378], [9.405, 0.068, 15.127], [0.208, 7.913, 16.936], [2.21, 3.716, 12.365], [1.944, 3.988, 16.259], [9.147, 1.098, 18.738], [0.229, 7.06, 15.349], [5.108, 9.761, 17.101], [8.471, 8.785, 13.374], [8.858, 4.822, 17.066], [6.943, 8.742, 17.255], [2.501, 3.624, 14.129], [5.097, 0.921, 18.439], [3.828, 0.34, 16.125], [5.401, 2.128, 16.261], [8.219, 10.499, 16.824], [4.678, 6.215, 12.898], [10.26, 0.03, 12.509], [7.323, 1.899, 17.223], [3.633, 3.068, 17.066], [2.241, 0.305, 13.342], [1.908, 9.01, 18.927], [2.579, 9.593, 14.952], [8.99, 8.921, 18.871]]}, "structure_after_r2SCAN": {"cell_angstrom": [10.5, 10.5, 30.0], "elements": "O Si O O O O O O O O O O O Si Si Si O O Si Si O O O O Si Si O Si Si O Si O Si O O O O Si O Si Si O O O Si O O O O O Si O O O O O O O Si O Si O Si O O Si Si Si Si O O O Hf O O Hf Hf O O O O O O O O O O O O Hf O O O Hf O Hf O O O O O O Hf O Hf O O Hf Hf Hf O O Hf O O O Hf Hf O O O O Hf O Hf Hf O Hf O Hf O Hf O O Hf Hf O O O Hf O O O Hf O O O Nb Tm O Nb Nb O Nb O O O O Tm Tm O O O O O O Tm O", "tags": "011001110001000011001101111100011001001110000010100101100001111000110011111211222221112122211112112122211122112122221122112121221122211222111212111111111111111111111111", "positions_angstrom": [[9.02, 7.674, 6.371], [9.64, 9.717, 13.755], [3.405, 7.569, 11.006], [6.569, 7.898, 8.981], [5.704, 0.952, 8.023], [3.306, 8.165, 13.667], [3.582, 8.181, 16.81], [2.868, 1.833, 9.689], [7.184, 9.766, 6.433], [5.627, 4.313, 5.805], [6.888, 3.154, 7.69], [0.684, 4.762, 12.635], [9.786, 10.264, 6.331], [10.114, 6.482, 6.709], [3.222, 9.884, 6.651], [6.782, 3.162, 6.062], [0.324, 8.619, 14.192], [9.66, 6.614, 12.668], [4.653, 4.762, 7.071], [9.652, 3.538, 6.346], [5.641, 5.929, 10.604], [0.878, 6.804, 10.818], [3.261, 10.345, 8.203], [5.51, 2.511, 10.069], [5.951, 5.533, 12.136], [2.386, 6.54, 10.261], [1.659, 10.284, 10.674], [8.324, 7.483, 12.339], [9.175, 4.836, 8.968], [6.327, 1.685, 5.571], [5.993, 0.391, 6.499], [7.05, 10.042, 10.506], [1.198, 0.49, 12.104], [0.166, 2.249, 6.204], [3.303, 5.57, 6.646], [8.449, 7.886, 10.781], [5.41, 5.811, 8.037], [2.508, 6.942, 7.063], [4.478, 0.192, 10.814], [5.576, 2.586, 12.83], [7.722, 8.824, 9.671], [2.224, 7.022, 8.656], [3.272, 8.268, 6.571], [9.987, 6.098, 8.301], [8.67, 9.215, 6.862], [1.891, 0.118, 6.03], [5.049, 8.764, 18.873], [4.352, 3.371, 7.907], [6.192, 1.097, 12.453], [10.084, 5.055, 5.899], [0.534, 0.724, 6.733], [9.761, 4.701, 10.486], [1.067, 7.062, 6.352], [1.23, 2.134, 11.838], [6.263, 3.951, 12.249], [8.748, 9.251, 8.483], [8.274, 3.358, 5.49], [9.363, 3.619, 7.929], [5.638, 2.512, 8.496], [4.04, 2.552, 12.036], [5.837, 10.228, 11.581], [7.194, 6.41, 12.654], [10.468, 5.714, 11.555], [4.597, 10.316, 5.931], [0.81, 0.624, 8.363], [6.348, 6.304, 9.237], [4.169, 1.751, 10.605], [4.181, 7.708, 12.449], [2.168, 0.381, 9.253], [7.698, 5.417, 9.232], [5.46, 8.782, 12.228], [2.669, 4.986, 10.8], [-0.032, 7.589, 18.856], [8.579, 6.128, 18.299], [6.841, 0.774, 20.219], [1.637, 0.702, 23.907], [1.636, 10.21, 20.218], [8.986, 5.773, 15.348], [3.386, 7.101, 24.339], [3.386, 9.908, 24.28], [6.884, 9.91, 24.287], [6.887, 1.851, 24.338], [3.386, 4.659, 24.285], [6.067, -0.108, 15.694], [6.949, 3.574, 20.705], [3.367, 6.058, 20.414], [8.626, 4.705, 22.331], [-0.126, 8.803, 20.633], [8.635, 7.426, 22.524], [8.635, 0.704, 23.91], [5.134, 9.953, 22.326], [1.644, 6.288, 18.53], [-0.176, 6.11, 20.3], [5.055, 10.215, 20.258], [6.936, 6.07, 20.373], [1.636, 5.953, 23.912], [8.636, 3.567, 18.771], [3.34, 8.786, 20.651], [8.625, 9.954, 22.326], [1.582, 3.629, 18.645], [6.884, 4.661, 24.293], [5.135, 4.705, 22.33], [5.137, 0.704, 23.911], [5.125, 6.29, 18.637], [5.146, 4.906, 20.168], [5.203, 3.309, 18.854], [3.386, 1.849, 24.337], [-0.113, 3.29, 22.812], [-0.074, 2.258, 19.031], [1.627, 4.97, 20.186], [1.634, 4.701, 22.329], [1.572, 1.101, 18.648], [3.388, 8.539, 22.809], [1.637, 2.174, 22.52], [5.136, 7.426, 22.526], [1.633, 9.95, 22.324], [3.323, 7.475, 18.913], [8.607, 4.963, 20.281], [-0.116, 9.908, 24.277], [-0.113, 7.101, 24.337], [3.396, 0.855, 20.441], [-0.1, 0.857, 20.547], [-0.113, 8.538, 22.808], [10.168, 3.454, 16.74], [6.886, 3.294, 22.814], [8.695, 10.137, 20.214], [6.888, 7.102, 24.34], [3.387, 3.29, 22.811], [-0.098, 3.555, 20.655], [6.981, 2.296, 18.919], [-0.112, 1.85, 24.336], [8.635, 5.955, 23.915], [5.138, 2.176, 22.526], [6.911, 8.778, 20.618], [6.827, 7.562, 18.896], [5.137, 5.954, 23.915], [8.636, 2.178, 22.523], [-0.115, 4.659, 24.283], [1.425, 5.911, 15.384], [3.293, 2.309, 18.892], [3.322, 3.567, 20.599], [1.636, 7.424, 22.522], [6.998, 4.22, 16.618], [6.886, 8.543, 22.812], [5.328, 2.822, 14.333], [9.267, 0.023, 15.063], [-0.14, 7.726, 16.734], [2.176, 3.668, 12.354], [1.726, 3.924, 16.249], [8.883, 0.939, 18.581], [-0.038, 6.902, 15.118], [4.906, 9.537, 16.946], [8.365, 8.766, 13.312], [8.635, 4.679, 16.914], [6.678, 8.487, 17.075], [2.434, 3.561, 14.112], [4.821, 0.673, 18.282], [3.653, 0.181, 15.985], [5.129, 1.906, 16.117], [8.003, 10.3, 16.714], [4.677, 6.181, 12.881], [10.162, 0.022, 12.445], [7.054, 1.706, 17.075], [3.358, 2.84, 16.933], [2.115, 0.217, 13.359], [1.608, 8.818, 18.746], [2.376, 9.389, 14.949], [8.691, 8.78, 18.685]]}, "notes_on_the_results": {"known_limit": "Where our DFT code holds a lanthanide's 4f shell in the core, it uses pslibrary's PAW files with an added f projector. That projector was set by agreement with VASP, so a repeat in VASP isn't wholly independent. "}, "run_times": ["melt and quench of 2 cells with the learned potential PET-MAD, 64 runs (168 atoms): 2,195 to 6,364 s each on 4 vCPUs (AMD EPYC, Intel Xeon).", "r²SCAN relaxation in our DFT code, 128 runs (168 atoms): 156 to 834 s each on 16 vCPUs (AMD EPYC, Intel Xeon).", "HSE06 single point in our DFT code, 4 runs (168 atoms): 662 to 961 s each on 16 vCPUs (AMD EPYC)."]}